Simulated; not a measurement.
{"formula": "ZnBe2S3", "space_group": "Fdd2", "property": "lattice thermal conductivity", "of": {"temperature_K": 300}, "method": {"name": "the phonons' Boltzmann equation with three-phonon, four-phonon and isotope scattering, and wave-like tunnelling between branches, on forces from r²SCAN", "program": "The DFT code, phono3py 4.13 and FourPhonon 1.3, with our own scripts for the force constants", "known_error": "In our test of r²SCAN near 300 K on 44 crystals that are bonded in three dimensions, it lay typically 13% above single crystals' measured values and 50% above polycrystals', and one in ten was off by a factor of 2."}, "notes": ["Zn and Be are ordered here on sites with like surroundings, over which a real sample may mix them at random. The conductivity is the ordered model's. Scattering by disorder is left out, so the disordered alloy's may be several times lower, above all where it mixes unlike masses.", "The conductivity is a mean over directions, for the perfect lattice as it is at 0 K, whether or not that survives to this temperature.", "The force constants were fitted to the forces in 70 randomly displaced supercells, with Born charges found by perturbation theory with r²SCAN.", "The strongest bonds set the cubic forces' share, which says little of a loosely held atom.", "The carriers' medians are weighted by the heat that each mode carries, and that of the free path needn't be the product of the other two. These medians follow whichever modes still carry the heat, so more scattering can raise them.", "Branches are counted from the lowest at each wavevector.", "The phonons' mesh has 300 wavevectors, and a listed mode's share of the heat is that of all its equivalent wavevectors together. The modes nearest Γ also stand for the longer waves that the mesh misses, so their shares, and those of the lowest frequencies, depend on the mesh.", "Tunnelling between branches is in the conductivity, and is left out of the shares of the heat and of the medians.", "The grains' walls are taken to scatter every phonon.", "An element's sites are numbered in the order in which the structure lists them.", "Wavevectors q are in the reciprocal axes of the conventional cell.", "The remaining notes are on the crystal's structure and ground state.", "The gap in r²SCAN is typically 20 to 30% too narrow, by our tests."], "caution": "Some of these results are doubtful; see the notes after them.", "structure": {"cell": {"a": 7.148, "b": 21.424, "c": 10.031}, "sites": [["Zn", "16b", 0.0017, 0.1696, 0], ["Be", "8a", 0, 0, 0.0005], ["Be", "8a", 0, 0, 0.4999], ["Be", "16b", 0.0009, 0.1656, 0.4991], ["S", "16b", 0.0018, 0.2576, 0.1332], ["S", "16b", 0.0161, 0.4212, 0.6233], ["S", "16b", 0.0162, 0.0825, 0.6174]], "relaxed_in": "r²SCAN", "starting_structure": "a calculated one from the Alexandria database"}, "values": {"conductivity_W_per_m_K": 20, "conductivity_by_axis_W_per_m_K": null, "isotopically_pure_conductivity_W_per_m_K": 20, "conductivity_in_100_nm_grains_W_per_m_K": 5.8, "frequency_below_which_heat_is_carried_in_100_nm_grains_cm-1": {"50%": 83, "90%": 238}, "percent_of_heat_by_the_lowest_three_branches_in_100_nm_grains": 61, "lattice_thermal_diffusivity_mm2_per_s": 9.6, "isochoric_heat_capacity_MJ_per_m3_K": 2.05, "heat_carriers": {"median_free_path_nm": 350, "median_speed_km_per_s": 3.7, "median_lifetime_ps": 66, "percent_of_heat_capacity_that_carries_half_the_heat": 0.34}, "frequency_below_which_heat_is_carried_cm-1": {"50%": 54, "90%": 98}, "percent_of_heat_by_frequency_cm-1": {"0 to 20": 5, "20 to 40": 22, "40 to 60": 30, "60 to 80": 22, "80 to 100": 12, "100 to 120": 2, "120 to 140": 1, "140 to 160": 0, "160 to 180": 1, "180 to 200": 1, "over 200": 5}, "percent_of_heat_by_branch": {"1": 38, "2": 25, "3": 22, "4": 4, "5": 2, "6": 0, "7 to 72": 9}, "modes_that_carry_the_most_heat": [{"branch": 1, "at": "q = (0, 1/3, 0)", "equivalent_wavevectors": 2, "frequency_cm-1": 18, "speed_km_per_s": 3.5, "lifetime_ps": 920, "percent_of_heat": 4.7}, {"branch": 3, "at": "q = (0, 0, 1/5)", "equivalent_wavevectors": 2, "frequency_cm-1": 44, "speed_km_per_s": 6.4, "lifetime_ps": 180, "percent_of_heat": 4.6}, {"branch": 3, "at": "q = (0, 1/3, 0)", "equivalent_wavevectors": 2, "frequency_cm-1": 39, "speed_km_per_s": 7.3, "lifetime_ps": 190, "percent_of_heat": 4.3}, {"branch": 1, "at": "q = (1/5, 1/3, 1/5)", "equivalent_wavevectors": 8, "frequency_cm-1": 45, "speed_km_per_s": 3.7, "lifetime_ps": 130, "percent_of_heat": 4.0}, {"branch": 1, "at": "q = (1/5, 0, 0)", "equivalent_wavevectors": 2, "frequency_cm-1": 32, "speed_km_per_s": 3.4, "lifetime_ps": 350, "percent_of_heat": 3.6}, {"branch": 2, "at": "q = (0, 0, 1/5)", "equivalent_wavevectors": 2, "frequency_cm-1": 31, "speed_km_per_s": 4.5, "lifetime_ps": 280, "percent_of_heat": 3.5}, {"branch": 2, "at": "q = (0, 1/3, 1/5)", "equivalent_wavevectors": 4, "frequency_cm-1": 35, "speed_km_per_s": 4.1, "lifetime_ps": 190, "percent_of_heat": 3.2}, {"branch": 1, "at": "q = (1/5, 1/3, 0)", "equivalent_wavevectors": 4, "frequency_cm-1": 44, "speed_km_per_s": 4.4, "lifetime_ps": 120, "percent_of_heat": 3.0}], "heat_capacity_weighted_anharmonic_linewidth_percent_of_frequency": 0.58, "cubic_forces_at_classical_thermal_displacements_percent_of_harmonic": 16, "four_phonon_percent_of_heat_carrying_phonons_scattering": 5, "tunnelling_percent_of_conductivity": 2}, "ground_state": {"method": "r²SCAN", "program": "dft", "energy_above_hull_meV_per_atom": 19, "magnetic_order": "none"}, "notes_on_the_results": {"notes": ["The values by direction aren't settled, since the mesh of phonons is too coarse for them.", "The conductivity would be 5% higher without four-phonon scattering, and 3% higher in the relaxation-time approximation.", "Our own correction for the longest sound waves, which phono3py's mesh samples poorly, gives 19% of the conductivity.", "Tunnelling isn't calculated again for the mean values without four-phonon scattering, with one isotope of each element and in grains, but is held at 0.30 W/(m K).", "By the fitted force constants, the lowest optical mode at Γ is 88 cm⁻¹, moving the atoms mostly along a, with 65% of its kinetic energy on Zn and 31% on S (18% on S2 and 14% on S3); and the lowest mode of the waves that double the cell, at the zone-boundary point q = (0, 1, 0), is 53 cm⁻¹, moving the atoms mostly along a, with 49% of its kinetic energy on S (18% on S2 and 16% on S3) and 42% on Zn.", "A separate calculation of its harmonic spectrum, by frozen waves, found no imaginary mode at its own wavevectors."]}, "run_times": {"this_property": ["Drawing of randomly displaced supercells: 2 s on 4 vCPUs (AMD EPYC).", "r²SCAN single point, 74 runs: from 10 s (72 atoms, 2×2×2 k-mesh) to 36 s (120 atoms, 6 k-points) on 16 vCPUs, summing to 23 min.", "r²SCAN DFPT permittivity and Born charges with their ground state (24 atoms, 32 k-points, further k-points of its own for the field's response): 39 s on 16 vCPUs (AMD EPYC).", "phono3py and FourPhonon, phonon Boltzmann transport with three-phonon scattering and randomly sampled four-phonon processes, after a fit of force constants to given forces (24 atoms, 300 three-phonon q-points): 5.4 min on 16 vCPUs (Intel Xeon).", "Together these used 7.7 vCPU-hours."]}}